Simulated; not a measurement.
{"formula": "K3As", "space_group": "P6_3/mmc", "property": "spin–orbit splittings at the band edges", "method": {"name": "r²SCAN with spin–orbit coupling", "program": "dft", "known_error": "In our tests on 11 semiconductors with no atom heavier than tellurium, r²SCAN's split-off energies were typically 5% under the measured ones (in Carrier and Wei, arXiv:cond-mat/0403409), while its gaps are usually too narrow, and its spin splittings have had only one test against measurement (Sakano et al., arXiv:1205.3005)."}, "notes": ["The bands, and so the gap, were made self-consistent with spin–orbit coupling, with no atom moved.", "The crystal has an inversion, which with time reversal keeps every level twofold, so no band's spins are split."], "caution": "The crystal's structure or ground state is in some doubt; see the notes after the results.", "values": {"r²SCAN_gap_without_the_coupling_eV": 0.55, "r²SCAN_gap_with_the_coupling_eV": 0.54, "valence_top_at": "M", "conduction_bottom_at": "Γ", "valence_spin_splitting_meV": 0, "valence_spin_splitting_coefficient_α_eV_Å": 0, "conduction_spin_splitting_meV": 0, "conduction_spin_splitting_coefficient_α_eV_Å": 0}, "structure": {"cell": {"a": 5.748, "c": 10.164}, "sites": [["K", "2b", 0, 0, 0.25], ["K", "4f", "1/3", "2/3", 0.5816], ["As", "2c", "1/3", "2/3", 0.25]], "relaxed_in": "r²SCAN+rVV10", "starting_structure": "a measured one from the Crystallography Open Database"}, "ground_state": {"method": "r²SCAN+rVV10", "program": "dft", "energy_above_hull_meV_per_atom": 0, "magnetic_order": "none"}, "notes_on_the_results": {"notes": ["Without the coupling, the valence edge at M has three levels within 177 meV. With it, the second pair of levels there lies 46 meV lower than the first, and the third 208 meV lower. The closest fit to one threefold level has a split-off energy of 113 meV. That doesn't count as a value, since the fit misses one of the levels by 20 meV.", "Without the coupling, the conduction edge isn't a threefold level that lies clear of the other bands, so it gets no split-off energy.", "The remaining notes are on the crystal's structure and ground state.", "At its size, the gap in r²SCAN+rVV10 is typically 20 to 40% too narrow, by our tests, and can be under half the real one."]}, "run_times": {"this_property": ["r²SCAN single point, 2 runs (8 atoms): 6 s (48 k-points) and 10 s (196 k-points) on 4 vCPUs (AMD EPYC).", "r²SCAN single point with band energies, 2 runs (8 atoms, 108 k-points): 6 s (bands at 12 k-points) and 15 s (bands at 65 k-points) on 4 vCPUs (AMD EPYC).", "r²SCAN+SOC single point with band energies (8 atoms, 75 k-points, with a search for the band edges over many further k-points): 7 s on 16 vCPUs (AMD EPYC).", "Together these used 4.3 vCPU-minutes."]}}